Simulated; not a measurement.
{"formula": "Cs2CaMnF6", "space_group": "Fm-3m", "property": "magnetic ground state among collinear orders", "method": {"name": "r²SCAN+U (U = 1.7 eV on Mn)", "program": "dft", "known_error": "On oxides and halides with a U in our tests, it told rightly whether a magnet has a net moment or is an antiferromagnet in 158 of 184, missed measured ordered moments by 0.3 μB on average, and gave an order to 10 of 11 that really have none. Its competing phases and elements may have used any of our builds. Put on one zero, their energies agreed within 0.13 meV per atom in nine of ten, but about one magnetic run in fifty ended in another state."}, "notes": ["The moments are spins alone, and a site's is that within a sphere whose radius is about 0.4 of its atom's shortest bond.", "In our tests on five chlorides and bromides, the gap in r²SCAN with a U was up to 1.5 eV too narrow. We have tested no fluoride, whose gap may be several eV too narrow."], "caution": "Some of these results are doubtful; see the notes after them.", "values": {"magnetic_order": "ferromagnetic", "kind_of_order_is_decided_in_this_method": false, "net_moment_μB_per_formula_unit": 5.0, "magnetisation_T": 0.34, "site_moments_μB": {"Mn": 4.3}, "list_of_orders": [{"order": "spins opposed in half of the Mn–Mn pairs at 6.25 Å", "energy_meV_per_magnetic_atom": -0.1}, {"order": "spins opposed in 2/3 of the Mn–Mn pairs at 6.25 Å", "energy_meV_per_magnetic_atom": 0.0}, {"order": "parallel spins", "energy_meV_per_magnetic_atom": 0}]}, "structure": {"cell": {"a": 8.84}, "sites": [["Cs", "8c", 0.25, 0.25, 0.25], ["Ca", "4a", 0, 0, 0], ["Mn", "4b", 0.5, 0.5, 0.5], ["F", "24e", 0.2568, 0, 0]], "relaxed_in": "r²SCAN+U (U = 1.7 eV on Mn)", "starting_structure": "a guess, made by putting other elements into another crystal's structure, and relaxing or resizing it with learned potentials"}, "ground_state": {"method": "r²SCAN+U", "program": "dft", "energy_above_hull_meV_per_atom": 0}, "notes_on_the_results": {"notes": ["By their coarse meshes of k-points, the list's energies can be several meV off.", "The lowest orders that were compared lie within 1 meV per magnetic atom of each other, so in this method the crystal would order only below about 10 K, if at all, unless other pairs of spins couple more strongly.", "The magnetic order is undecided, since the lowest states are too close to rank with confidence. One of them has opposed spins and no net moment, and the values are for another.", "No state is clearly lower than this one, of those found from three collinear starts. The list's distances and energies, per Mn, are from rougher runs with fewer k-points, on the structure relaxed from parallel spins. With the full k-points, and relaxed only where that promised a gain, the best other state lies 0.1 meV per Mn lower. That is so slight that parallel spins are shown by convention. The gap depends on the order: in r²SCAN+U and on the same k-points, another state, with opposed spins and no net moment, has a gap that is 0.26 eV wider."]}}